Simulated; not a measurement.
{"formula": "C18H30O24Zn3", "space_group": "C2", "property": "orbital make-up of the electronic states", "method": {"name": "r²SCAN+rVV10, with Löwdin's projections of the states", "program": "our DFT code", "known_error": "In our tests on 61 crystals, our DFT code and VASP agreed within 0.05 eV on a centre and 1 point on a share nine times in ten, but another choice of orbitals often changes a share by 10 to 60% of itself, and typically moves a centre by 0.1 eV, or by 0.3 for an early metal's d and 0.7 for a metal's p."}, "notes": ["Our DFT code projects the states on free atoms' orbitals, made orthogonal by Löwdin's method, and our own script averages over energy, so counts and shares are approximate.", "A shell's centre is the mean energy of the middle 80% of its filled states, over all its element's atoms, and its marks are the means around their 10% and 90% points. Its count includes its share of the bonds, so a formally empty shell has one too.", "What a shell has below the lowest energy that is counted, as in the 2s bands of N, O and F, is left out, so its count can be short.", "In our tests against measurement (in arXiv:1505.05245 and arXiv:2007.11150), r²SCAN put the d states of Zn and Cd 1.6 to 3.2 eV too high.", "Energies are from the valence-band top, and states are counted down to −12 eV, or −17 for Zn 3d. A shell may have gaps between its marks, so its centre is a mean and needn't be a level. Weight in a distant band can pull a mark far out, and the centre too.", "The shares of the highest filled and the lowest empty state are means over any states that are degenerate with them. Those within 0.3 eV can differ, since a flatter band nearby can outweigh that state.", "The rest of the states lies in shells that aren't named, such as most elements' outer s, or in no orbital, as between the atoms. Most metals' empty p shells aren't projected on, so their neighbours' counts and shares take in part of that weight.", "The remaining notes are on the crystal's structure and ground state.", "The gap in r²SCAN+rVV10 is typically 20 to 30% too narrow, by our tests."], "structure": {"cell": {"a": 17.164, "b": 12.983, "c": 6.333, "beta": 111.43}, "sites": [["Zn", "2a", 0, 0.0062, 0], ["Zn", "4c", 0.2415, 0.2102, 0.7621], ["H", "2a", 0, 0.6061, 0], ["H", "2b", 0, 0.3364, 0.5], ["H", "4c", 0.0625, 0.9334, 0.6847], ["H", "4c", 0.0746, 0.8742, 0.3392], ["H", "4c", 0.0965, 0.046, 0.7221], ["H", "4c", 0.1175, 0.8703, 0.1533], ["H", "4c", 0.1233, 0.1233, 0.4137], ["H", "4c", 0.1299, 0.3194, 0.202], ["H", "4c", 0.1315, 0.6215, 0.698], ["H", "4c", 0.1436, 0.8016, 0.8679], ["H", "4c", 0.177, 0.7697, 0.5302], ["H", "4c", 0.1971, 0.0463, 0.5609], ["H", "4c", 0.2134, 0.88, 1.0397], ["H", "4c", 0.245, 0.0798, 0.0938], ["H", "4c", 0.2232, 0.1877, 0.1752], ["H", "4c", 0.2474, 0.3461, 0.4223], ["C", "2a", 0, 0.1956, 0], ["C", "2a", 0, 0.309, 0], ["C", "2a", 0, 0.5227, 0], ["C", "2b", 0, 0.4197, 0.5], ["C", "2b", 0, 0.634, 0.5], ["C", "2b", 0, 0.7484, 0.5], ["C", "4c", 0.0735, 0.3623, 0.1138], ["C", "4c", 0.0743, 0.4727, 0.6093], ["C", "4c", 0.0741, 0.5799, 0.6098], ["C", "4c", 0.0744, 0.4694, 0.1114], ["C", "4c", 0.1527, 0.4126, 0.7247], ["C", "4c", 0.1556, 0.5246, 0.2278], ["O", "4c", 0.0656, 0.995, 0.7749], ["O", "4c", 0.0603, 0.1462, 0.1413], ["O", "4c", 0.0695, 0.7965, 0.5692], ["O", "4c", 0.0857, 0.9137, 0.2225], ["O", "4c", 0.1497, 0.3175, 0.6816], ["O", "4c", 0.1565, 0.6202, 0.1902], ["O", "4c", 0.1579, 0.1019, 0.5684], ["O", "4c", 0.1751, 0.8183, 0.0262], ["O", "4c", 0.2164, 0.459, 0.8595], ["O", "4c", 0.2178, 0.4736, 0.3552], ["O", "4c", 0.2206, 0.1482, 0.0425], ["O", "4c", 0.2353, 0.7732, 0.5444]], "relaxed_in": "r²SCAN+rVV10", "starting_structure": "a measured one from the Crystallography Open Database"}, "values": {"filled_shells": {"Zn 3d": {"electrons_per_atom": 10.0, "centre_eV": -3.67, "lower_mark_eV": -5.3, "upper_mark_eV": -1.7}, "H 1s": {"electrons_per_atom": 0.4, "centre_eV": -6.7, "lower_mark_eV": -8.8, "upper_mark_eV": -3.0}, "C 2p": {"electrons_per_atom": 2.5, "centre_eV": -4.61, "lower_mark_eV": -9.5, "upper_mark_eV": -0.6}, "O 2p": {"electrons_per_atom": 4.9, "centre_eV": -3.59, "lower_mark_eV": -7.7, "upper_mark_eV": -0.6}}, "shares_within_0.3_eV_of_the_valence_band_top_percent": {"O 2p": 58, "C 2p": 30, "Zn 3d": 10, "the rest": 2}, "shares_within_0.3_eV_of_the_conduction_band_bottom_percent": {"C 2p": 77, "O 2p": 18, "H 1s": 1, "the rest": 4}, "shares_of_the_highest_filled_state_percent": {"C 2p": 74, "O 2p": 22, "Zn 3d": 2, "the rest": 1}, "shares_of_the_lowest_empty_state_percent": {"C 2p": 76, "O 2p": 18, "H 1s": 2, "the rest": 4}}, "ground_state": {"method": "r²SCAN+rVV10", "program": "our DFT code", "energy_above_hull_meV_per_atom": 89, "magnetic_order": "none"}, "run_times": {"this_property": ["Our DFT code, r²SCAN+rVV10 single point with density of states (75 atoms, 45 k-points, 360-point k-mesh for the density of states): 4.7 min on 16 vCPUs (AMD EPYC)."]}}